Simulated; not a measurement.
{"formula": "Cu3N", "space_group": "Pm-3m", "property": "relaxed structure and ground state", "method": {"name": "r²SCAN+D3", "program": "dft", "in_general": "The crystal is relaxed with density functional theory in a plane-wave PAW code, using r²SCAN+D3, with spin. That is r²SCAN, a meta-GGA functional, with the D3(BJ) correction for dispersion forces. DFT starts from a learned potential's guess (PET-MAD or PET-OMat) where that lies near the starting structure, and from the starting structure too where the guess goes far. A few collinear magnetic orders are tried wherever a moment survives, and the relaxation keeps the starting symmetry unless such an order lowers it. All this is at 0 K, for perfectly ordered crystals, without zero-point energy, spin–orbit coupling or a Hubbard U. D3 adds an attraction between pairs of atoms, whose strength goes by their elements and their numbers of neighbours. It is used with Becke–Johnson damping and without its three-body term. D4 has one, but its pair terms differ too, since they depend on charges and have other fitted numbers. In the binding between layers, chains or molecules, that difference outweighed the triples in about half of 38 crystals that we compared. For some elements the pairs' strength can change abruptly with the number of neighbours, which put steps of up to 75 meV per atom in the energies of their measured crystals as we scaled the cells. Such steps turned up with Cr, Mn, Fe, Co, Ni, Ge, Mo, Tc, Ru, Pd, In, Sn, W, Re, Tl and Pb, though seldom with some of them."}, "structure": {"cell": {"a": 3.768}, "sites": [["Cu", "3c", 0, 0.5, 0.5], ["N", "1b", 0.5, 0.5, 0.5]], "relaxed_in": "r²SCAN+D3", "starting_structure": "a measured one from the Crystallography Open Database", "before_relaxation": {"space_group": "Pm-3m", "cell": {"a": 3.814}, "sites": [["Cu", "3c", 0, 0.5, 0.5], ["N", "1b", 0.5, 0.5, 0.5]]}}, "values": {"volume_Å3_per_atom": 13.37, "density_g_per_cm3": 6.35, "formation_energy_eV_per_atom": 0.283, "band_gap_eV": 0.18, "least_direct_gap_eV": 0.76, "magnetic_order": "none"}, "measured": ["Measured at an unlisted temperature: a = 3.814 Å (Zachwieja and Jacobs, Journal of the Less-Common Metals 161, 175, 1990; COD 1536894). The relaxed volume is 3.6% smaller."], "notes_on_the_results": {"notes": ["Relaxed Cu₃N: space group Pm-3m, 4 atoms in the primitive cell, 13.37 Å³ per atom, 6.35 g/cm³", "Neighbours: Cu has 2 N at 1.88 Å (180° apart) and 8 Cu at 2.66 Å. N has 6 Cu at 1.88 Å [NCu₆ octahedron].", "Formation energy: 0.283 eV per atom, from fcc Cu (space group Fm-3m) and N₂ molecules.", "Magnetism: no moments survive from a start with parallel spins.", "Band gap (r²SCAN+D3): 0.18 eV, indirect, from R to M. The least direct gap is 0.76 eV, at a point near k = (0.5, 0.5, 0.29). Here k is in the reciprocal axes of the conventional cell."]}, "run_times": {"this_calculation": ["r²SCAN+D3 single point, 5 runs (4 atoms): from 3 s (864 k-points) to 4 s (256 k-points, light settings) on 4 vCPUs, summing to 17 s.", "r²SCAN+D3 relaxation (4 atoms, 500 k-points, 5 steps): 4 s on 4 vCPUs (AMD EPYC).", "r²SCAN+D3 single point with band energies, 2 runs (4 atoms, 500 k-points): 4 s (bands at 86 k-points) and 4 s (bands at 13 k-points) on 4 vCPUs (AMD EPYC).", "s-dftd3, D3 dispersion energies at several volumes (4 atoms): 1 s on 4 vCPUs (Intel Xeon).", "Together these used 2.0 vCPU-minutes."]}}